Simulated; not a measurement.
{"formula": "C6S4I4", "space_group": "P-1", "property": "refractive index and optical absorption", "method": {"name": "r²SCAN+rVV10 by independent particles, moved to HSE06's gap, without excitons, local fields, phonons or spin–orbit coupling", "program": "dft", "known_error": "In our tests on three crystals of molecules or rare-gas atoms the refractive index was 6 to 9% too high, partly because their relaxed cells are denser than the measured ones."}, "notes": ["Local fields, which are strong in a molecule or a molecular ion, would lower the index most along its bonds, and can halve the birefringence. If p, d or f levels of I form a band edge, spin–orbit coupling mixes them, which can brighten a weak or forbidden transition, though not one that parity forbids, and can shrink the spread between polarisations.", "The onsets rest on HSE06's gap, which is too narrow in such crystals, and leave out excitons, which lower a real edge and so take back much of that error, or reverse it. In our two tests, that gap lay 0.3 and 0.4 eV above the measured edge of absorption.", "Coordinates of k are in the reciprocal axes of the conventional cell."], "caution": "Some of these results are doubtful; see the notes after them.", "structure": {"cell": {"a": 4.126, "b": 11.56, "c": 14.242, "alpha": 95.36, "beta": 92.31, "gamma": 96.37}, "sites": [["C", "2i", 0.01, 0.0413, 0.4693], ["C", "2i", 0.046, 0.7715, 0.6148], ["C", "2i", 0.0774, 0.1541, 0.3216], ["C", "2i", 0.0993, 0.5398, 0.0288], ["C", "2i", 0.4332, 0.6557, 0.1724], ["C", "2i", 0.455, 0.7274, 0.1035], ["S", "2i", 0.1163, 0.8195, 0.504], ["S", "2i", 0.161, 0.0192, 0.3562], ["S", "2i", 0.2156, 0.5177, 0.1456], ["S", "2i", 0.2619, 0.6756, 0.9943], ["I", "2i", 0.1653, 0.6049, 0.6325], ["I", "2i", 0.1788, 0.1845, 0.1841], ["I", "2i", 0.3027, 0.1043, 0.8872], ["I", "2i", 0.3566, 0.3041, 0.6912]], "relaxed_in": "r²SCAN+rVV10", "starting_structure": "a measured one from the Crystallography Open Database"}, "values": {"refractive_index_at_long_wavelengths": 2.18, "electronic_permittivity": 4.75, "refractive_index_at_589_nm": 2.36, "refractive_index_at_589_nm_by_polarisation": {"at 10° from a": 1.97, "at 20° from c": 2.5, "at 20° from b": 2.58}, "birefringence_at_long_wavelengths": 0.408, "birefringence_at_589_nm": 0.603, "abbe_number": null, "onset_of_direct_absorption_at_1_per_μm_eV": 2.04, "onset_above_band_gap_eV": 0.17, "onset_of_direct_absorption_at_10_per_μm_eV": 2.58, "direct_absorption_at_589_nm_per_μm": 0.64, "efficiency_of_an_ideal_solar_cell_0.5_μm_thick_by_direct_absorption_percent": 16.7}, "ground_state": {"method": "r²SCAN+rVV10", "program": "dft", "energy_above_hull_meV_per_atom": 459, "magnetic_order": "none"}, "notes_on_the_results": {"notes": ["Every transition is moved up by 0.75 eV, which makes the least direct gap 2.01 eV, as in HSE06. The band gap in HSE06 is 1.87 eV, and without phonons nothing is absorbed between the two.", "The transition across r²SCAN+rVV10's least direct gap, at a point near k = (0, −0.23, 0.21), is weak: its Kane energy 2|p|²/m is 0.04 eV, as a mean over polarisations. The first transition at that point whose mean Kane energy is 1 eV or more lies 2.71 eV higher.", "Some polarisation reaches 1 per μm at 2.01 eV, and at 2.39 eV all of them do, a spread of 0.38 eV. The first polarisation lies at 20° from a and the last at 18° from a, 5° apart. In between, the strongest absorption falls back to 1.2 per μm, at 2.19 eV.", "Up to 9 eV, the mean ε₂, smoothed by 0.1 eV, has peaks of 1.9 at 2.7 eV, 4.4 at 5.5 eV and 7.1 at 8.7 eV.", "Light of 589 nm lies above the direct gap, so the index there is the real part of a complex one, which we haven't tested and which can change fast with the wavelength. The mean index rises by 0.2995 from 656 to 486 nm, for an Abbe number of 4.6, which doesn't count, since the crystal absorbs at or near those wavelengths.", "Sunlight (AM1.5G) offers 17.7 mA/cm² above the band gap of 1.87 eV, of which a film 500 nm thick on a mirror, with no reflection at its front, absorbs 11.6 by direct transitions. With only the radiative loss of a perfect absorber with that gap, a film's efficiency would be 16.7%.", "The remaining notes are on the crystal's structure and ground state.", "In our tests on crystals of molecules, so narrow a gap in r²SCAN+rVV10 was typically 25 to 40% narrower than HSE06's, which may itself be too narrow."]}, "run_times": {"this_property": ["HSE06 single point with band energies (28 atoms, 12 k-points, bands at 7 k-points): 62 s on 32 vCPUs (Intel Xeon).", "r²SCAN+rVV10 single point with independent-particle optics (28 atoms, 28 k-points, 239 bands, k·p interpolation between the k-points): 49 s on 16 vCPUs (AMD EPYC).", "r²SCAN+rVV10 single point with independent-particle optics (28 atoms, 28 k-points, 1 k-point for the optics, 41 empty bands): 46 s on 16 vCPUs (Intel Xeon).", "Together these used 58 vCPU-minutes."]}}